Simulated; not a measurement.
{"material": "C49-TiSi₂ on ZnSe(001)", "family": "semiconductors under one contact", "design": {"semiconductor": "ZnSe", "face": "(001)", "contact": "C49-TiSi2"}, "name": "C49-TiSi₂ on ZnSe(001)", "semiconductor": "ZnSe", "semiconductor_face": "(001)", "contact": "C49-TiSi2", "contact_structure": "C49", "contact_space_group": "Cmcm", "spin": "none, so any magnetic order is left out", "terminating_element": null, "segregated_element": null, "method": "Periodic cells of alternating semiconductor and contact, each with two interfaces and its own orientation of the contact, which takes the strain. The learned potential PET-MAD chose each cell's endings and arrangement. Our DFT code then relaxed all but the semiconductor's middle in r²SCAN (PAW, 480 eV). A barrier joins r²SCAN's Fermi level to the bulk's HSE06 band edges through the electrostatic potential in that middle, with spin–orbit coupling in the valence edge. It and the interface energy are means of the cell's two interfaces. The interface energy is against the bulk semiconductor and the strained contact, whose strain energy is the learned potential's, at the chemical potentials given, which are in the middle of any range that is left free, and against the pure element for any added atoms. That with no reservoir has each cell at the potentials that favour it least, of those that the two crystals allow. A relaxation has settled once its forces are under 0.12 eV/Å and the next step promises under 0.03 eV, or once they are under 0.35 eV/Å and two steps have gained under 0.03 eV.", "check_against_measurements": {"summary": "The calculated electron barriers were compared with 84 published values, for cleanly laid metals and a few silicides on 16 semiconductors, and their difference between two semiconductors under one contact was 0.42 eV off (root mean square), or 0.38 eV without two partly finished cases. Diamond, SiC, GaN and ZnO were then set aside, as their barriers had been 0.6 to 1.2 eV off in separate checks of changing the contact, and on the other eleven it was 0.30 eV off, against 0.58 eV for predicting none, with barriers that were 0.16 eV too low on average, and nearly 0.4 eV on ZnS, ZnTe and CdTe. The difference between two contacts on one III–V crystal was worse than predicting none, and so was that between two nitrides or other such compounds on Si or Ge. On Ge, counting a later comparison, six of the seven contacts that were calculated under 0.35 eV measure 0.49 to 0.60. The ordered alloys, InAs, GaSb, AlSb, AlP, BP, BAs, BeTe, CdSe, the polar faces of CdS, compound contacts on any of these but Si and Ge, hole barriers, interface energies and the effect of changing the face are unchecked.", "properties": {"electron barrier": {"bar": "missed, with an error in a change of 0.42 eV, against a bar of 0.40 and 1.50 for predicting no change, once two partly finished cases are counted", "least_change_taken_as_resolved": "0.45 eV"}}, "failed": {"a barrier's change between two contacts on one III–V crystal": "an error in a change of 0.22 eV, against a bar of 0.40 and 0.17 for predicting no change", "a barrier's change between two nitrides or other such compounds on Si or Ge": "an error in a change of 0.36 eV, against a bar of 0.40 and 0.26 for predicting no change"}}, "notes": ["every interface is clean and at 0 K; the search lets the outer 3 to 4 Å of each crystal mix, which for a reactive metal can take up most or all of the contact, as that may be only 11 Å thick", "the search is short and can miss the lowest arrangement, and the barriers have no image lowering or band bending", "the k-mesh is shifted to leave out the zone's centre, so states at a band's very edge aren't sampled; a negative barrier means that the Fermi level lies in the band, and its size is rough", "VASP supplied the band edges' small steps from the k-mesh to the true extrema, and the spin–orbit shift"], "caution": "Some of these results are doubtful; see the notes after them.", "electron_barrier_eV": 0.87, "hole_barrier_eV": 1.42, "hse06_band_gap_eV": 2.29, "interface_energy_J_per_m2": -0.09, "interface_energy_with_no_reservoir_J_per_m2": 1.28, "values_are": "means over the cells", "cells_without_a_result": 0, "barrier_standard_error_eV": 0.14, "barrier_standard_error_is": "from the 0.14 eV by which such a contact's cells usually scatter", "chemical_potentials_against_the_elements_eV": {"Zn": -0.85, "Se": -0.85, "Ti": -0.83, "Si": -0.41}, "cells": [{"contact_face": "(010)", "contact_strains_percent": [1.6, 0.5], "area_angstrom2": 64.2, "formula": "Se38Si50Ti30Zn30", "electron_barrier_eV": 0.87, "hole_barrier_eV": 1.42, "interface_energy_J_per_m2": -0.09, "k_mesh": [4, 4, 1], "largest_force_eV_per_angstrom": 0.045, "relaxation_settled": true, "thickest_mixed_layer_angstrom": 0.0, "contact_atoms": 80, "contact_atoms_over_3.6_angstrom_from_the_semiconductors": 50, "structure_from_the_learned_potential": {"lattice_angstrom": [[8.015, 0.0, 0.0], [0.0, 8.015, 0.0], [-2.088, -3.26, 43.472]], "species": ["Si", "Si", "Si", "Si", "Si", "Si", "Si", "Si", "Si", "Si", "Ti", "Ti", "Ti", "Ti", "Ti", "Se", "Se", "Se", "Se", "Se", "Zn", "Zn", "Zn", "Se", "Se", "Se", "Se", "Zn", "Zn", "Zn", "Zn", "Se", "Se", "Se", "Se", "Zn", "Zn", "Zn", "Zn", "Se", "Se", "Se", "Se", "Zn", "Zn", "Zn", "Zn", "Se", "Se", "Se", "Se", "Zn", "Zn", "Zn", "Zn", "Se", "Se", "Se", "Se", "Zn", "Zn", "Zn", "Zn", "Se", "Se", "Se", "Se", "Zn", "Zn", "Zn", "Zn", "Se", "Se", "Se", "Se", "Zn", "Zn", "Zn", "Se", "Se", "Se", "Se", "Se", "Ti", "Ti", "Ti", "Ti", "Ti", "Si", "Si", "Si", "Si", "Si", "Si", "Si", "Si", "Si", "Si", "Ti", "Ti", "Ti", "Ti", "Ti", "Si", "Si", "Si", "Si", "Si", "Si", "Si", "Si", "Si", "Si", "Ti", "Ti", "Ti", "Ti", "Ti", "Si", "Si", "Si", "Si", "Si", "Si", "Si", "Si", "Si", "Si", "Ti", "Ti", "Ti", "Ti", "Ti", "Si", "Si", "Si", "Si", "Si", "Si", "Si", "Si", "Si", "Si", "Ti", "Ti", "Ti", "Ti", "Ti"], "cartesian_positions_angstrom": [[1.461, 7.004, -14.992], [7.875, 2.186, -15.002], [6.272, 5.39, -15.003], [8.677, 4.591, -14.998], [3.07, 3.793, -14.988], [5.471, 2.982, -14.973], [2.263, 1.39, -14.994], [3.87, 6.198, -14.974], [4.674, 8.602, -14.97], [7.074, 7.799, -14.967], [1.444, 2.974, -13.027], [3.05, 7.829, -13.013], [7.86, 6.158, -13.017], [4.708, 4.576, -13.008], [6.308, 1.405, -12.984], [7.105, 3.783, -11.972], [3.8, 2.164, -11.855], [2.261, 5.45, -11.975], [8.693, 8.678, -11.884], [5.49, 6.895, -11.901], [2.079, 5.8, -9.614], [5.881, 6.251, -9.479], [2.156, 1.772, -9.977], [5.916, 4.04, -8.675], [6.073, 0.357, -8.526], [2.1, 7.882, -8.456], [1.936, 3.74, -8.47], [7.817, 3.995, -7.135], [7.955, 8.009, -7.062], [4.071, 3.995, -7.1], [4.189, 8.015, -7.044], [4.005, 5.997, -5.677], [4.007, 2.011, -5.663], [0.003, 5.988, -5.697], [-0.002, 2.018, -5.675], [6.011, 2.004, -4.25], [6.011, 6.011, -4.25], [2.004, 2.004, -4.25], [2.004, 6.011, -4.25], [6.011, 4.007, -2.834], [6.011, 8.014, -2.834], [2.004, 4.007, -2.834], [2.004, 8.014, -2.834], [0.0, 8.014, -1.417], [0.0, 4.007, -1.417], [4.007, 8.014, -1.417], [4.007, 4.007, -1.417], [0.0, 2.004, 0.0], [0.0, 6.011, 0.0], [4.007, 2.004, 0.0], [4.007, 6.011, 0.0], [2.004, 6.011, 1.417], [2.004, 2.004, 1.417], [6.011, 6.011, 1.417], [6.011, 2.004, 1.417], [2.004, 8.014, 2.834], [2.004, 4.007, 2.834], [6.011, 8.014, 2.834], [6.011, 4.007, 2.834], [4.007, 4.007, 4.25], [4.007, 8.014, 4.25], [0.0, 4.007, 4.25], [0.0, 0.0, 4.25], [4.01, 6.01, 5.663], [4.017, 2.005, 5.675], [-0.018, 6.011, 5.678], [-0.028, 1.999, 5.696], [2.001, 5.829, 7.046], [1.992, 2.059, 7.06], [5.993, 5.948, 7.1], [5.994, 2.204, 7.134], [5.737, 8.084, 8.47], [1.864, -0.098, 8.46], [2.349, 3.939, 8.526], [6.034, 4.103, 8.677], [3.768, 7.873, 9.985], [0.231, 4.137, 9.485], [7.793, 7.94, 9.615], [0.878, 4.524, 11.9], [2.669, 1.321, 11.881], [7.45, -0.263, 11.974], [5.782, 2.907, 11.973], [4.167, 6.212, 11.853], [3.403, 3.714, 12.981], [8.156, 2.157, 13.014], [4.975, 0.555, 13.026], [6.573, 5.309, 13.005], [1.815, -1.051, 13.01], [2.584, 5.34, 14.964], [5.789, -1.072, 14.982], [1.78, 2.937, 14.974], [7.384, 3.741, 14.994], [8.195, 6.141, 14.985], [3.386, -0.267, 15.006], [4.18, 2.14, 14.993], [0.985, 0.539, 14.983], [4.978, 4.541, 14.983], [6.588, 1.333, 15.008], [2.578, 1.337, 16.975], [5.782, 2.937, 16.974], [4.185, 6.135, 16.971], [0.982, 4.538, 16.968], [7.393, -0.275, 16.972], [4.984, 0.53, 17.585], [8.188, 2.135, 17.582], [6.589, 5.339, 17.583], [3.381, 3.737, 17.585], [1.782, -1.072, 17.581], [4.184, 2.133, 19.157], [7.391, 3.736, 19.157], [5.788, -1.073, 19.156], [2.581, 5.34, 19.157], [0.979, 0.53, 19.154], [6.589, 1.332, 19.756], [1.78, 2.936, 19.756], [8.192, 6.141, 19.756], [4.986, 4.538, 19.757], [3.383, -0.271, 19.756], [5.787, 2.937, 21.724], [0.978, 4.54, 21.724], [7.39, -0.269, 21.724], [4.184, 6.142, 21.724], [2.581, 1.334, 21.724], [4.985, 0.531, 21.751], [8.191, 2.134, 21.751], [6.588, 5.34, 21.751], [3.382, 3.737, 21.751], [1.779, -1.072, 21.75], [4.184, 2.131, 23.719], [7.39, 3.734, 23.718], [5.787, -1.075, 23.718], [2.581, 5.337, 23.718], [0.979, 0.529, 23.719], [6.588, 1.331, 24.324], [1.78, 2.934, 24.327], [8.192, 6.139, 24.324], [4.984, 4.535, 24.324], [3.382, -0.272, 24.325], [5.786, 2.931, 25.897], [0.979, 4.538, 25.899], [7.392, -0.273, 25.894], [4.184, 6.138, 25.896], [2.583, 1.33, 25.898], [8.195, 2.134, 26.502], [3.382, 3.739, 26.507], [1.785, -1.074, 26.505], [6.586, 5.335, 26.499], [4.985, 0.526, 26.5]]}, "structure_relaxed_in_r2scan": {"lattice_angstrom": [[8.015, 0.0, 0.0], [0.0, 8.015, 0.0], [-2.091, -3.261, 43.423]], "species": ["Si", "Si", "Si", "Si", "Si", "Si", "Si", "Si", "Si", "Si", "Ti", "Ti", "Ti", "Ti", "Ti", "Se", "Se", "Se", "Se", "Se", "Zn", "Zn", "Zn", "Se", "Se", "Se", "Se", "Zn", "Zn", "Zn", "Zn", "Se", "Se", "Se", "Se", "Zn", "Zn", "Zn", "Zn", "Se", "Se", "Se", "Se", "Zn", "Zn", "Zn", "Zn", "Se", "Se", "Se", "Se", "Zn", "Zn", "Zn", "Zn", "Se", "Se", "Se", "Se", "Zn", "Zn", "Zn", "Zn", "Se", "Se", "Se", "Se", "Zn", "Zn", "Zn", "Zn", "Se", "Se", "Se", "Se", "Zn", "Zn", "Zn", "Se", "Se", "Se", "Se", "Se", "Ti", "Ti", "Ti", "Ti", "Ti", "Si", "Si", "Si", "Si", "Si", "Si", "Si", "Si", "Si", "Si", "Ti", "Ti", "Ti", "Ti", "Ti", "Si", "Si", "Si", "Si", "Si", "Si", "Si", "Si", "Si", "Si", "Ti", "Ti", "Ti", "Ti", "Ti", "Si", "Si", "Si", "Si", "Si", "Si", "Si", "Si", "Si", "Si", "Ti", "Ti", "Ti", "Ti", "Ti", "Si", "Si", "Si", "Si", "Si", "Si", "Si", "Si", "Si", "Si", "Ti", "Ti", "Ti", "Ti", "Ti"], "cartesian_positions_angstrom": [[1.46, 7.005, -14.972], [7.876, 2.183, -14.99], [6.274, 5.387, -14.986], [8.681, 4.593, -14.988], [3.073, 3.796, -14.966], [5.472, 2.983, -14.967], [2.266, 1.39, -14.983], [3.871, 6.201, -14.962], [4.678, 8.602, -14.948], [7.079, 7.8, -14.953], [1.438, 2.978, -13.04], [3.047, 7.835, -13.03], [7.857, 6.151, -13.03], [4.712, 4.58, -13.024], [6.312, 1.423, -13.009], [7.111, 3.777, -11.975], [3.794, 2.165, -11.854], [2.262, 5.466, -11.975], [8.691, 8.689, -11.885], [5.503, 6.885, -11.897], [2.082, 5.797, -9.619], [5.877, 6.243, -9.495], [2.133, 1.768, -10.003], [5.915, 4.031, -8.667], [6.072, 0.348, -8.52], [2.097, 7.882, -8.458], [1.934, 3.732, -8.47], [7.815, 3.993, -7.138], [7.954, 8.005, -7.064], [4.068, 3.991, -7.104], [4.187, 8.01, -7.047], [4.006, 5.994, -5.669], [4.007, 2.007, -5.654], [0.002, 5.985, -5.688], [-0.002, 2.014, -5.666], [6.011, 2.004, -4.25], [6.011, 6.011, -4.25], [2.004, 2.004, -4.25], [2.004, 6.011, -4.25], [6.011, 4.007, -2.834], [6.011, 8.014, -2.834], [2.004, 4.007, -2.834], [2.004, 8.014, -2.834], [0.0, 8.014, -1.417], [0.0, 4.007, -1.417], [4.007, 8.014, -1.417], [4.007, 4.007, -1.417], [0.0, 2.004, 0.0], [0.0, 6.011, 0.0], [4.007, 2.004, 0.0], [4.007, 6.011, 0.0], [2.004, 6.011, 1.417], [2.004, 2.004, 1.417], [6.011, 6.011, 1.417], [6.011, 2.004, 1.417], [2.004, 8.014, 2.834], [2.004, 4.007, 2.834], [6.011, 8.014, 2.834], [6.011, 4.007, 2.834], [4.007, 4.007, 4.25], [4.007, 8.014, 4.25], [0.0, 4.007, 4.25], [0.0, 0.0, 4.25], [4.009, 6.01, 5.656], [4.016, 2.006, 5.668], [-0.019, 6.012, 5.671], [-0.028, 2.001, 5.689], [1.998, 5.833, 7.05], [1.992, 2.064, 7.065], [5.993, 5.951, 7.106], [5.995, 2.202, 7.141], [5.734, 8.084, 8.478], [1.868, -0.093, 8.466], [2.347, 3.946, 8.522], [6.033, 4.104, 8.67], [3.768, 7.887, 10.013], [0.23, 4.14, 9.503], [7.798, 7.935, 9.629], [0.869, 4.51, 11.91], [2.672, 1.323, 11.898], [7.463, -0.262, 11.987], [5.775, 2.904, 11.987], [4.163, 6.221, 11.867], [3.421, 3.702, 13.025], [8.148, 2.157, 13.047], [4.975, 0.563, 13.056], [6.576, 5.302, 13.039], [1.818, -1.048, 13.046], [2.584, 5.336, 14.968], [5.793, -1.074, 14.984], [1.782, 2.935, 14.971], [7.384, 3.739, 15.005], [8.198, 6.141, 14.98], [3.387, -0.267, 15.0], [4.179, 2.138, 15.008], [0.986, 0.539, 14.991], [4.98, 4.541, 14.986], [6.591, 1.333, 15.006], [2.581, 1.336, 16.996], [5.785, 2.938, 16.996], [4.184, 6.14, 16.991], [0.98, 4.538, 16.986], [7.394, -0.271, 16.992], [4.986, 0.531, 17.574], [8.192, 2.135, 17.574], [6.59, 5.341, 17.572], [3.382, 3.738, 17.575], [1.781, -1.072, 17.569], [4.184, 2.134, 19.153], [7.391, 3.738, 19.152], [5.788, -1.072, 19.151], [2.58, 5.341, 19.153], [0.98, 0.531, 19.151], [6.59, 1.333, 19.743], [1.78, 2.936, 19.744], [8.191, 6.142, 19.743], [4.986, 4.538, 19.743], [3.383, -0.272, 19.743], [5.787, 2.936, 21.723], [0.978, 4.538, 21.724], [7.391, -0.27, 21.723], [4.184, 6.14, 21.723], [2.581, 1.332, 21.723], [4.986, 0.53, 21.728], [8.192, 2.134, 21.728], [6.589, 5.339, 21.728], [3.382, 3.736, 21.728], [1.78, -1.072, 21.727], [4.184, 2.133, 23.707], [7.39, 3.738, 23.707], [5.787, -1.073, 23.708], [2.582, 5.338, 23.706], [0.979, 0.531, 23.706], [6.589, 1.332, 24.298], [1.78, 2.936, 24.3], [8.193, 6.14, 24.299], [4.985, 4.536, 24.297], [3.382, -0.271, 24.298], [5.786, 2.933, 25.877], [0.98, 4.539, 25.882], [7.391, -0.271, 25.876], [4.182, 6.138, 25.875], [2.58, 1.332, 25.878], [8.192, 2.136, 26.453], [3.383, 3.736, 26.459], [1.783, -1.073, 26.454], [6.586, 5.337, 26.449], [4.983, 0.527, 26.448]]}}], "notes_on_the_results": {"notes": ["in cell 1 the two interfaces together are rich in the semiconductor's anions, as the search could choose among a face's endings and add atoms; a real contact with fewer to draw on could have another barrier", "a negative interface energy may mean that the two crystals gain by reacting, or may come from where a free chemical potential was put in its range. The barrier is that of the arrangements found, and another search could give a different one", "the search could add or remove atoms at the chemical potentials given, as if from a reservoir, and the interface energy includes what that gained; had the two crystals been their only source, with pure elements left over, the same cells would give 1.28 J/m², or less if those elements reacted in turn", "the calculated gap is 0.2 to 0.4 eV narrower than the measured one"]}, "run_times": ["structure search with the learned potential PET-MAD (148 atoms): 1,088 s on 16 vCPUs (AMD EPYC).", "r²SCAN relaxation in our DFT code (148 atoms): 153 s on 16 vCPUs (Intel Xeon).", "r²SCAN single point in our DFT code (148 atoms): 813 s on 16 vCPUs (AMD EPYC)."]}